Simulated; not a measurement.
{"property": "capture of carriers at a defect's level", "host": "crystalline InGaZnO₄, with Ga and Zn ordered in rows", "formula": "InGaZnO4", "space_group": "P2/m", "defect": "Zn on a site of Ga next to a vacancy of In", "symbol": "Zn_Ga–v_In", "level": "(-2/-3)", "lies_on": "site 2 of In's 2 kinds (6 O at a mean 2.19 Å in the crystal)", "series": ["Capture at the levels of Zn_Ga–v_In in crystalline InGaZnO₄, with Ga and Zn ordered in rows", "Capture at the (-2/-3) level of Zn_Ga in crystalline InGaZnO₄, with Ga and Zn ordered in rows, alone and with a neighbouring defect", "Capture at the (-2/-3) level of v_In in crystalline InGaZnO₄, with Ga and Zn ordered in rows, alone and with a neighbouring defect"], "method": "Every value is calculated by DFT, and not measured, in our plane-wave PAW DFT code. Each is under its method's name: the screened hybrid HSE06; DD-r²SCAN, which is r²SCAN with a share of 1/ε∞ = 0.247 of unscreened exact exchange; the middle-range hybrid HISS; or plain r²SCAN, whose gap is too narrow. The cell has 168 sites, on r²SCAN's lattice, with one mean-value k-point and smooth cutoffs centred on 510 eV (HSE06 and HISS) and 540 eV (DD-r²SCAN and r²SCAN). Each charge's start came from a search of many sites, shapes and spins in r²SCAN and HSE06, on an earlier build. HSE06 relaxed those starts. To find two states that a downhill path joins, one charge's structure is then given the other charge and relaxed. Each method relaxed both states at those spins, and followed each along the line through the minima, with closed shells kept unpolarised. Lower electronic states were searched for at both minima's structures, and not at the other points. The points take a looser SCF tolerance than the default, which moved a test's energy by under 0.2 meV. Where the carrier leaves its orbital on the defect, the difference of the two curves is extended as a straight line. Levels have Kumagai and Oba's correction (Phys. Rev. B 89, 195205), and count from that method's own band edges. The ions beyond the cell are added, as a second vibration that a point charge displaces, to the relaxation energies, Huang–Rhys factors, light, barriers and cross-sections. Cross-sections follow Alkauskas, Yan and Van de Walle (Phys. Rev. B 90, 075202), on each method's anharmonic curves. All take HSE06's electron–phonon coupling with the bands within 26 meV of the edge, uncorrected for the cell's charge, and a point charge's Sommerfeld factor at HSE06's harmonic mean mass. That analysis is by our own code. There is no spin–orbit coupling, dispersion term, vibrational entropy or narrowing of the gap by vibrations.", "lab_check": {"result": "This kind missed most of the marks that were set before it was compared with measurements. Only its levels passed. The figures are HSE06's, mostly for Si, Ge and GaN, and no gate oxide or silicon nitride was checked.", "levels": "Passed in HSE06 and DD-r²SCAN, and missed in the other two. 55 of 57 were found, and missed by 0.13 eV on average (10% of the gap), and by up to 0.67. DD-r²SCAN's missed by 0.13, HISS's by 0.18 and r²SCAN's by 0.28. Differences within a host missed by 0.14 eV, which is 90% of their mean size, though those over 0.2 eV had the right sign in 93% of pairs. The only three in oxides (Ga₂O₃ and ZnO) were all about 0.4 eV too shallow (34 to 71% of their depth). HSE06's gaps of GaN and AlN are 8% too narrow, and the other hybrids' 5 to 16% too wide. Oxides' gaps may be further off.", "relaxation_energies": "Missed. 20 were too large by 0.17 eV on average (53% of the measured mean), as an offset and not a factor, and the other hybrids' were larger still. In GaN about 0.07 eV of that comes from how the measured ones are defined. Changes within a host were good to 28%, and those over 0.1 eV had the right sign in 96% of pairs. Ten phonon energies were 37% too low, largely as they leave out the ions beyond the cell.", "light": "Missed. All 16 energies were too low, by 0.45 eV on average (17%; DD-r²SCAN's missed by 12% and HISS's by 11%) and by up to 1.3 in ZnO, though changes over 0.2 eV within a host all had the right sign. Ten widths in GaN were within 11% on average, but their order was unreliable.", "cross_sections": "Missed badly. 30 of 44 got a value. The 16 that release under three times their relaxation energy were off by a median factor of 10, and by up to 10⁵. The other 14 were off by a median factor of about 6,000, and by up to 10¹⁰ or more, nearly all too low, as were all 7 at attractive centres.", "barriers": "Missed. The cross-sections' own had a value for only 11, which missed by 0.02 eV on average, or as much as their size. Of the 16 classical barriers on the curves, 8 were under 0.1 eV, and the rest were 0.12 to 2.3 eV. So a high barrier or a small cross-section here doesn't show that the real capture is slow."}, "known_error": "A random sample, of 69 levels of 25 defects, was repeated in HSE06 in a cell about twice as large, at one k-point. In gaps over 2 eV the levels moved by 0.3% of the gap on average, the relaxation energies by 1.5% of their mean and the barriers by 5% of theirs. In narrower gaps those were 1.3%, 7% and 27%, the last mostly in a few cases. Cross-sections typically moved under twofold, but at worst by over 10⁵ (in Ge). By the later, fuller set of those repeats, about one in nine distances between the minima, and one in seven Huang–Rhys factors, moved by 10% or more. Searching 26 crossings in all coordinates changed their barriers by about 20% of their mean, and lowered 5 by over 0.1 eV. In a small cell, VASP's HSE06 repeated 172 sums of the two relaxation energies to 0.3% of their mean in the wider gaps, and to 0.5% in the narrower. In one more it ended in another electronic state, and was 55% higher. A barrier that rests on an extended curve is rough. Searching 61 defects again, with three times the random moves, found a lower state at 7 of their 183 stable charges (4%).", "definitions": "Q is the mass-weighted distance along the straight line from the higher charge's minimum (x = 0) to the lower's (x = 1). A charge's relaxation energy is its energy at the other's structure above its own minimum. Its phonon energy is from the cell's curvature along Q about that minimum, and its Huang–Rhys factor counts the phonons in its relaxation. A barrier on the curves is the least classical energy at which the two states meet, with the carrier at its band's edge. Tunnelling or a crossing off the line can make a real activation energy far lower, and a repulsive centre's field adds to it. Marcus's is (released − λ)²/4λ, for the mean relaxation energy λ, where the two are within twofold. A capture is inverted if it releases more than the final charge's relaxation energy. Light's energies are vertical ones, between the level and that band's edge. They're given where they lie in the gap and both charges keep the carrier on the defect, and don't show that it glows. A width is at half height, for a Gaussian. It takes one vibration along the line for all those in the cell, and so is narrower than they would give wherever soft and stiff ones both take part. A cross-section is for direct capture by many phonons alone, into one final structure, and is the coefficient over √(3kT/m), with the density-of-states mass. It leaves out capture through excited or hydrogen-like states, other vibrations, Auger capture and light, so a real one can be far larger. The carrier is taken to be in its band, though many oxides trap holes by themselves. A host's atom between the sites, with an empty site beside it, has sometimes just swung aside by about 1 Å, with its bonds whole. A small v is a vacancy.", "notes_with_values_in_HSE06_unless_they_name_another_method": ["Some of these results are doubtful; see the notes after them."], "band_gap_eV": {"HSE06": 3.02, "DD-r²SCAN": 4.08, "HISS": 4.04, "r²SCAN": 1.79}, "level_above_valence_band_eV": {"HSE06": 1.49, "DD-r²SCAN": 2.17, "HISS": 2.07, "r²SCAN": 0.76}, "distance_between_the_minima_u½Å": {"HSE06": 2.97, "DD-r²SCAN": 3.08, "HISS": 3.18, "r²SCAN": 1.37}, "longest_move_of_an_atom_Å": {"HSE06": 0.19, "DD-r²SCAN": 0.2, "HISS": 0.21, "r²SCAN": 0.1}, "part_of_each_relaxation_energy_from_ions_beyond_the_cell_eV": 0.26, "states": [{"charge": -2, "net_spin_μB": 2, "structure_in_HSE06": "One Zn lies on a 5-fold site of Ga, with 5 O at 1.97 to 2.18 Å. A 6-fold site of In is empty, 3.71 Å from the Zn.", "relaxation_energy_eV": {"HSE06": 0.88, "DD-r²SCAN": 1.16, "HISS": 1.25, "r²SCAN": 0.34}, "phonon_energy_meV": {"HSE06": 27, "DD-r²SCAN": 27, "HISS": 28, "r²SCAN": 21}, "Huang_Rhys_factor": {"HSE06": 27.0, "DD-r²SCAN": 36.0, "HISS": 40.0, "r²SCAN": 7.7}}, {"charge": -3, "net_spin_μB": 1, "structure_in_HSE06": "One Zn lies on a 5-fold site of Ga, with 5 O at 1.97 to 2.18 Å. A 6-fold site of In is empty, 3.69 Å from the Zn.", "relaxation_energy_eV": {"HSE06": 1.17, "DD-r²SCAN": 1.28, "HISS": 1.37, "r²SCAN": 0.4}, "phonon_energy_meV": {"HSE06": 32, "DD-r²SCAN": 32, "HISS": 33, "r²SCAN": 26}, "Huang_Rhys_factor": {"HSE06": 32.0, "DD-r²SCAN": 35.0, "HISS": 38.0, "r²SCAN": 9.1}}], "electron_capture": {"reaction": "Zn_Ga–v_In(-2) + e⁻ → Zn_Ga–v_In(-3)", "centre": "repulsive", "energy_released_eV": {"HSE06": 1.53, "DD-r²SCAN": 1.91, "HISS": 1.97, "r²SCAN": 1.03}, "barrier_rests_on_an_extended_curve_in": "HSE06, DD-r²SCAN and r²SCAN", "barrier_on_the_curves_eV": {"HSE06": 0.03, "DD-r²SCAN": 0.07, "HISS": 0.07}, "Marcus's_barrier_eV": {"HSE06": 0.06, "DD-r²SCAN": 0.1, "HISS": 0.08, "r²SCAN": 0.29}, "emitted_light_eV": {"HSE06": 0.37, "DD-r²SCAN": 0.63, "HISS": 0.6, "r²SCAN": 0.63}, "its_width_at_0_K_eV": {"r²SCAN": 0.35}, "absorbed_light_that_frees_the_carrier_eV": {"HSE06": 2.42, "DD-r²SCAN": 3.07, "HISS": 3.22, "r²SCAN": 1.37}, "doubts_on_the_cross_section": "In HSE06 the curves cross close to the minimum at which the coupling was taken, where a coupling that is linear in the move vanishes, so the cross-section may be off tenfold or more, mostly by being too small.", "direct_multiphonon_cross_section_at_300_K_cm²": {"HSE06": 2.1e-19, "DD-r²SCAN": 9.9e-20, "HISS": 1.1e-19, "r²SCAN": 7.1e-21}, "its_range_among_the_hybrids_in_decades": 0.3, "in_HSE06": {"coupling_eV_per_u½Å": 0.026, "coupling_taken_at": "Zn_Ga–v_In(-2)", "Sommerfeld_factor_at_300_K": 0.0024, "coefficient_at_300_K_cm³_per_s": 4.8e-12, "cross_section_cm²": {"150 K": 2e-20, "450 K": 6e-19}, "its_activation_energy_near_300_K_eV": 0.08}}, "hole_capture": {"reaction": "Zn_Ga–v_In(-3) + h⁺ → Zn_Ga–v_In(-2)", "centre": "attractive", "energy_released_eV": {"HSE06": 1.49, "DD-r²SCAN": 2.17, "HISS": 2.07, "r²SCAN": 0.76}, "barrier_rests_on_an_extended_curve_in": "HSE06, DD-r²SCAN, HISS and r²SCAN", "barrier_on_the_curves_eV": {"HSE06": 0.07}, "Marcus's_barrier_eV": {"HSE06": 0.05, "DD-r²SCAN": 0.18, "HISS": 0.11, "r²SCAN": 0.1}, "emitted_light_eV": {"HSE06": 0.6, "DD-r²SCAN": 1.01, "HISS": 0.82, "r²SCAN": 0.42}, "its_width_at_0_K_eV": {"DD-r²SCAN": 0.47, "HISS": 0.5, "r²SCAN": 0.33}, "absorbed_light_that_frees_the_carrier_eV": {"HSE06": 2.65, "DD-r²SCAN": 3.45, "HISS": 3.44, "r²SCAN": 1.16}, "direct_multiphonon_cross_section_at_300_K_cm²": {"HSE06": 1.8e-14, "DD-r²SCAN": 1e-16, "HISS": 1.8e-15, "r²SCAN": 2.2e-15}, "its_range_among_the_hybrids_in_decades": 2.3, "in_HSE06": {"coupling_eV_per_u½Å": 0.0077, "coupling_taken_at": "Zn_Ga–v_In(-2)", "Sommerfeld_factor_at_300_K": 53.0, "coefficient_at_300_K_cm³_per_s": 1.5e-07, "cross_section_cm²": {"150 K": 2.3e-14, "450 K": 1.7e-14}, "its_activation_energy_near_300_K_eV": 0.0}}, "agreement_between_methods": {"the_level_lies": {"in the gap's lower half": "HSE06 and r²SCAN", "in the gap's upper half": "DD-r²SCAN and HISS"}, "the_lower_barrier_on_the_curves_is": {"neither, within 0.05 eV or both too high": "HSE06", "the electron's": "DD-r²SCAN and HISS", "the hole's": "r²SCAN"}, "the_electron's_capture_is": {"inverted": "HSE06, DD-r²SCAN, HISS and r²SCAN"}, "the_hole's_capture_is": {"inverted": "HSE06, DD-r²SCAN, HISS and r²SCAN"}, "range_of_λ_among_the_hybrids_as_percent_of_its_mean": 24}, "atoms_in_HSE06": {"orbital_that_takes_the_carrier": "By Löwdin's projections at x = 0.5 and one k-point, which can make like atoms differ, it has 78% on O7 (mostly p), and 2% on the half of the atoms that is furthest from the defect.", "bonds_and_near_distances_that_change_most_Å_from_-2_to_-3": ["Zn2–O13 2.232 → 2.455", "In2–O7 2.225 → 2.054", "In1–O7 2.226 → 2.057", "Zn2–O7 2.022 → 1.887", "O8–O9 3.614 → 3.711", "O10–O9 4.892 → 4.979", "Ga1–O11 2.179 → 2.100", "Ga2–O14 2.163 → 2.095", "O10–O7 3.672 → 3.740"], "shortest_distances_between_a_vacancy's_neighbours_Å": ["O–O 3.03 → 3.04 (2.86 in the perfect crystal)", "O–O 3.11 → 3.12 (2.86 in the perfect crystal)", "O–O 3.11 → 3.14 (2.86 in the perfect crystal)", "O–O 3.12 → 3.14 (2.86 in the perfect crystal)", "O–O 3.18 → 3.22 (2.95 in the perfect crystal)", "O–O 3.24 → 3.29 (2.95 in the perfect crystal)"], "columns": "atom | place at x = 0, in Å from the defect's middle | move to x = 1, in Å | moments at x = 0 and 1, in μB | Bader charges likewise", "nearest_atoms": ["Zn1 | 0.01 0.93 -1.60 | -0.01 -0.03 0.00 | 0.02 0.02 | 1.36 1.36", "O1 | 0.08 -1.03 -1.78 | -0.02 -0.02 -0.02 | 0.00 0.00 | -1.33 -1.32", "O2 | 1.69 1.94 -1.88 | -0.01 -0.02 0.01 | 0.01 0.01 | -1.32 -1.32", "O3 | -1.68 1.98 -1.73 | 0.00 0.00 -0.01 | 0.03 0.02 | -1.32 -1.32", "O4 | -0.01 1.15 0.44 | 0.01 0.00 0.00 | 0.86 0.87 | -0.75 -0.75", "O5 | 0.04 0.99 -3.78 | -0.01 -0.01 0.00 | 0.00 0.00 | -1.34 -1.35", "O6 | 1.78 0.11 2.66 | 0.01 -0.01 0.01 | 0.02 0.02 | -1.28 -1.29", "O7 | -1.82 -1.97 0.46 | -0.04 -0.02 0.05 | 0.87 0.00 | -0.74 -1.30", "O8 | -0.05 -3.05 2.79 | 0.01 -0.05 0.03 | 0.01 0.00 | -1.31 -1.32", "O9 | -1.85 0.08 2.81 | -0.04 0.03 0.04 | 0.01 0.00 | -1.31 -1.32", "O10 | 1.85 -1.99 0.38 | 0.03 -0.01 -0.01 | 0.01 0.00 | -1.32 -1.33", "Zn2 | -1.64 -1.89 -1.55 | -0.02 -0.01 0.19 | 0.02 0.00 | 1.36 1.34", "In1 | -1.64 -3.82 1.68 | 0.00 0.10 -0.09 | 0.01 0.00 | 1.98 1.97", "In2 | -3.34 -0.90 1.70 | 0.08 -0.05 -0.09 | 0.01 0.00 | 1.98 1.97", "O11 | -3.38 -0.98 -1.80 | -0.02 0.00 -0.05 | 0.01 0.00 | -1.33 -1.34", "O12 | -3.33 -2.85 2.60 | -0.05 -0.03 0.03 | 0.00 0.00 | -1.31 -1.32", "O13 | -1.77 -1.95 -3.78 | -0.01 0.00 -0.04 | 0.00 0.00 | -1.35 -1.35", "Ga1 | -3.38 -0.96 -3.98 | 0.00 0.00 0.03 | 0.00 0.00 | 1.99 1.99", "O14 | -1.74 -3.84 -1.81 | 0.00 -0.02 -0.04 | 0.01 0.00 | -1.34 -1.34", "Ga2 | -1.73 -3.84 -3.97 | 0.00 0.01 0.03 | 0.00 0.00 | 1.98 1.99"]}, "curves_in_HSE06": {"columns": "x | Q in u½Å | the cell's energy in eV above its own minimum, of Zn_Ga–v_In(-2) | of Zn_Ga–v_In(-3). Brackets mark a point that the curve leaves out, as one charge's electrons are changing their state there or before it, and a dash one that wasn't obtained.", "points": ["-1.89 | -5.61 | 2.618 | –", "-1.39 | -4.13 | 1.403 | –", "-0.90 | -2.68 | 0.596 | –", "-0.43 | -1.28 | 0.137 | (1.355)", "0.00 | 0.00 | 0.000 | 0.905", "0.25 | 0.74 | 0.047 | 0.539", "0.50 | 1.49 | 0.189 | 0.249", "0.75 | 2.23 | 0.417 | 0.065", "1.00 | 2.97 | (0.622) | 0.000", "1.37 | 4.08 | (0.880) | 0.157", "1.72 | 5.11 | – | 0.621", "2.06 | 6.12 | – | 1.423", "2.40 | 7.13 | – | 2.627"]}, "host_crystal": {"primitive_cell_Å": ["6.6346 0.0248 0.0275", "-1.6479 2.8543 0.0000", "1.6985 0.9806 8.6074"], "supercell_matrix": [[-2, -3, 1], [0, 3, -1], [-1, -3, -1]], "nearest_image_Å": 13.2, "means_over_directions_in_r²SCAN": {"optical_permittivity": 4.05, "static_permittivity": 11.9, "mean_longitudinal_optical_phonon_meV": 70}, "masses_of_one_band_and_valley_in_HSE06": {"electron": {"density_of_states": 0.25, "harmonic_mean": 0.25}, "hole": {"density_of_states": 2.1, "harmonic_mean": 1.7}}}, "notes_on_the_results": {"notes_with_values_in_HSE06_unless_they_name_another_method": ["Zn_Ga–v_In(-2) is never the lowest charge (a negative U), by at least 0.31 eV: -1 and -3 are equal at 1.78 eV from the valence band's edge.", "The search for starts, in HSE06 or r²SCAN, met a state a little under its own lowest Zn_Ga–v_In(-2), at this charge or another, in which the host had rearranged further or another defect had formed. That state wasn't taken as a start.", "In the search for starts this pair at -2 and -3 lay above its separated parts at every Fermi level, so there it isn't bound, and would last only while they can't move.", "In HSE06 the carrier changes its orbital on the defect between the minima. The curves keep to one orbital, so barriers beyond that change are less sure."]}, "run_times": ["HSE06 relaxation and search for lower electronic states in our DFT code, 3 runs (167 atoms): 39 to 48 s each on one H100.", "HSE06 in our DFT code: both charges' relaxations, the points of both curves, and the searches for lower electronic states (167 atoms): 320 s on one H100.", "HSE06 relaxation of the perfect supercell, and band edges in the primitive cell, in our DFT code (168 atoms): 20 s on one H200.", "HSE06 electron–phonon couplings with the band edges in our DFT code (167 atoms): 244 s on one H100.", "DD-r²SCAN in our DFT code: both charges' relaxations, the points of both curves, and the searches for lower electronic states (167 atoms): 372 s on one H100.", "DD-r²SCAN relaxation of the perfect supercell, and band edges in the primitive cell, in our DFT code (168 atoms): 27 s on one H200.", "HISS in our DFT code: both charges' relaxations, the points of both curves, and the searches for lower electronic states (167 atoms): 396 s on one H100.", "HISS relaxation of the perfect supercell, and band edges in the primitive cell, in our DFT code (168 atoms): 41 s on one H200.", "r²SCAN in our DFT code: both charges' relaxations, the points of both curves, and the searches for lower electronic states (167 atoms): 1,732 s on 32 vCPUs (AMD EPYC 9755).", "r²SCAN relaxation of the perfect supercell, and band edges in the primitive cell, in our DFT code (168 atoms): 18 s on 32 vCPUs (AMD EPYC)."]}